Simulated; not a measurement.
{"formula": "La6In5Sn", "space_group": "Immm", "property": "relaxed structure and formation energy", "method": {"name": "r²SCAN", "program": "dft", "known_error": "On alloys and other crystals with few anions or none in our tests, it missed measured formation enthalpies by 0.05 eV per atom and volumes by 1.5% on average. Its competing phases and elements may have used any of our builds. Put on one zero, their energies agreed within 0.13 meV per atom in nine of ten, but about one magnetic run in fifty ended in another state."}, "notes": ["The values with spin–orbit coupling rest on a further run, with no atom moved. All the others leave it out.", "The hull is built from a list of measured and predicted phases of these elements, in the same method. Most of those were relaxed by a learned potential and then loosely by DFT, which in a few left the potential's cell as it was.", "The states at the Fermi level are averaged over about 0.1 eV.", "A label such as La1 counts that element's sites, in the structure's order.", "The formation energy is relative to double hcp La, tetragonal In and grey Sn.", "r²SCAN puts grey tin, the reference for Sn, about 0.1 eV per atom too far below white tin, the metal (against the real difference in Mehl et al., arXiv:2010.07168). So a metal's formation energy can be about 0.1 eV too high for each Sn atom, as our fit to measured intermetallics also finds, with a wide scatter. That changes its energy above the hull only where elemental Sn is a competing phase."], "structure": {"cell": {"a": 5.6, "b": 7.869, "c": 16.846}, "sites": [["La", "4g", 0, 0.2543, 0], ["La", "8l", 0, 0.2474, 0.3356], ["In", "2b", 0, 0.5, 0.5], ["In", "4i", 0, 0, 0.1661], ["In", "4j", 0.5, 0, 0.3266], ["Sn", "2c", 0.5, 0.5, 0]], "relaxed_in": "r²SCAN", "before_relaxation": {"source": "a calculated one from the Alexandria database", "space_group": "Immm", "cell": {"a": 5.594, "b": 7.882, "c": 16.789}, "sites": [["La", "4g", 0, 0.2542, 0], ["La", "8l", 0, 0.2476, 0.3353], ["In", "2b", 0, 0.5, 0.5], ["In", "4i", 0, 0, 0.1661], ["In", "4j", 0.5, 0, 0.3274], ["Sn", "2c", 0.5, 0.5, 0]]}}, "values": {"formation_energy_eV_per_atom": -0.666, "energy_above_hull_meV_per_atom": 50, "cohesive_energy_eV_per_atom": 3.9, "band_gap_eV": 0.0, "states_at_fermi_level_per_eV_per_atom": 0.39, "unenhanced_sommerfeld_coefficient_mJ_per_K2_per_mol_of_atoms": 0.93, "density_g_per_cm3": 6.83, "volume_Å3_per_atom": 30.93, "magnetic_order": "none", "formation_energy_with_spin_orbit_eV_per_atom": -0.671, "band_gap_with_spin_orbit_eV": 0.0, "states_at_fermi_level_with_spin_orbit_per_eV_per_atom": 0.39, "dimensions_of_bonding": 3, "is_polar": false, "nearest_neighbours_Å": {"La–In": 3.38, "La–Sn": 3.38}, "neighbours": {"La1": "2 Sn at 3.40 Å, 6 In (4 at 3.44 and 2 at 3.50 Å) and 6 La (1 at 3.87, 4 at 3.94 and 1 at 4.00 Å)", "La2": "7 In at 3.38 to 3.46 Å, 1 Sn at 3.38 Å and 6 La at 3.89 to 4.02 Å", "In1": "8 La (4 at 3.41 and 4 at 3.44 Å)", "In2": "8 La (4 at 3.43, 2 at 3.44 and 2 at 3.46 Å)", "In3": "8 La (2 at 3.38, 4 at 3.41 and 2 at 3.50 Å)", "Sn": "8 La (4 at 3.38 and 4 at 3.40 Å) [cube]"}, "shortest_distances_of_other_pairs_Å": {"In–In": 3.89, "In–Sn": 3.93}, "lowest_mixture_of_other_formulas": [{"formula": "LaIn", "space_group": "I4/mmm", "share_of_atoms": 0.694, "formation_energy_eV_per_atom": -0.66, "structure_is_from": "our own calculations"}, {"formula": "La4Sn3", "space_group": "I-43d", "share_of_atoms": 0.194, "formation_energy_eV_per_atom": -0.931, "structure_is_by_analogy": true}, {"formula": "La3In5", "space_group": "Cmcm", "share_of_atoms": 0.111, "formation_energy_eV_per_atom": -0.686, "structure_is_by_analogy": true}], "energy_above_that_mixture_meV_per_atom": 50}, "notes_on_the_results": {"notes": ["DFT reaches this structure both by itself and after a learned potential has taken the relaxation's first steps. No distortion of lower symmetry was looked for, except any that an order of spins or orbitals brings, so the crystal may be unstable against one.", "Another structure of this formula, one from Alexandria in space group Cmmm, is level with the crystal, and has nearly the same volume.", "No lower state came from starting with parallel spins."]}, "run_times": {"relaxation_and_ground_state": ["The learned potential PET-MAD, first guess at the structure, which DFT may not use (12 atoms): 11 s on 4 vCPUs (Intel Xeon).", "r²SCAN single point, 3 runs (12 atoms): from 12 s (120 k-points, light settings) to 31 s (24 k-points, spin-polarised) on 4 vCPUs (AMD EPYC), summing to 59 s.", "r²SCAN single point, 3 runs (12 atoms): from 9 s (120 k-points, spin-polarised, light settings) to 18 s (243 k-points) on 16 vCPUs (AMD EPYC), summing to 37 s.", "r²SCAN relaxation, 3 runs (12 atoms): from 5 s (48 k-points, 2 steps) to 18 s (120 k-points, 8 steps) on 16 vCPUs, summing to 39 s.", "r²SCAN single point with band energies (12 atoms, 135 k-points, bands at 120 k-points): 31 s on 16 vCPUs (Intel Xeon).", "r²SCAN single point with density of states (12 atoms, 48 k-points, 384-point k-mesh for the density of states): 11 s on 16 vCPUs (AMD EPYC).", "r²SCAN+SOC single point with density of states (12 atoms, 48 k-points, 384-point k-mesh for the density of states): 33 s on 16 vCPUs (AMD EPYC).", "Together these used 45 vCPU-minutes."]}}